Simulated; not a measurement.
{"formula": "AgBiTeSe", "space_group": "P6_3mc", "property": "Bader charges", "method": {"name": "r²SCAN+rVV10, with Bader's analysis of the density", "program": "our DFT code", "known_error": "In our tests on over 100 crystals, our DFT code's and VASP's mean charges of an element differed by 0.01 e in the median, and by about 0.3 e at most, in perchlorates, where our DFT code's match a calculation with all the electrons."}, "notes": ["A Bader charge is not an oxidation state: in a salt it's usually smaller, and in an alloy it also counts how the atoms share the space.", "Our own script averages the atoms' charges, and gives any maximum of the density on a bond between two like atoms of a non-metal or metalloid to those atoms.", "The values leave out spin–orbit coupling.", "The remaining notes are on the crystal's structure and ground state.", "The ground state's two gaps alone don't show whether spin–orbit coupling has inverted the bands.", "r²SCAN+rVV10 puts Cu's and Ag's filled d levels too high, so such a compound's gap is typically 0.6 to 1.1 eV too narrow, and can close.", "With spin–orbit coupling a gap in r²SCAN+rVV10 is usually too narrow, unless the bands are inverted, so it needn't be nearer the real one than the gap without."], "structure": {"cell": {"a": 4.369, "c": 14.462}, "sites": [["Ag", "2a", 0, 0, 0], ["Bi", "2b", "1/3", "2/3", 0.2229], ["Te", "2b", "1/3", "2/3", 0.5858], ["Se", "2a", 0, 0, 0.3213]], "relaxed_in": "r²SCAN+rVV10", "starting_structure": "a calculated one from the Alexandria database"}, "values": {"mean_charges_e": {"Ag": 0.22, "Bi": 1.01, "Te": -0.51, "Se": -0.72}, "mean_basin_volumes_Å3": {"Ag": 24.8, "Bi": 25.5, "Te": 34.7, "Se": 34.5}}, "ground_state": {"method": "r²SCAN+rVV10", "program": "our DFT code", "energy_above_hull_meV_per_atom": 42, "magnetic_order": "none"}, "run_times": {"this_property": ["Our DFT code, r²SCAN+rVV10 single point with Bader charges (8 atoms, 243 k-points): 20 s on 4 vCPUs (AMD EPYC)."]}}